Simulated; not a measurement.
{"formula": "CrPSe3S", "space_group": "C2/m", "property": "effective masses", "method": {"name": "r²SCAN+rVV10 without spin–orbit coupling or phonons, as the bare bands' conductivity masses, averaged over each edge's carriers at 300 K", "program": "The DFT code and BoltzTraP2 26.3.1", "known_error": "We have no test on magnets, whose masses depend strongly on the functional."}, "notes": ["The layers lie in the ab plane.", "A carrier's mass is the harmonic mean over directions.", "The distance to the next band is the least at one k-point, among the states within 0.1 eV of the edge.", "The moments are held in their order, which a real crystal may have lost at 300 K. Another order, even of nearly the same energy, can halve or double a heavy mass.", "The remaining notes are on the crystal's structure and ground state.", "Without a U, the gap in r²SCAN+rVV10 of a compound with moments on an open d shell can be several times too narrow.", "r²SCAN+rVV10 can choose the wrong magnetic order, or give one to a crystal that really has none."], "caution": "Some of these results are doubtful; see the notes after them.", "structure": {"cell": {"a": 11.249, "b": 7.478, "c": 6.41, "beta": 92.38}, "sites": [["Cr", "4g", 0, 0.2486, 0], ["P", "4i", 0.2905, 0, 0.1606], ["Se", "4i", 0.3721, 0, 0.8448], ["Se", "8j", 0.1341, 0.2581, 0.696], ["S", "4i", 0.1052, 0, 0.1846]], "relaxed_in": "r²SCAN+rVV10", "starting_structure": "a calculated one from the Open Quantum Materials Database"}, "values": {"electron_mass_mₑ": 0.86, "electron_masses_by_direction_mₑ": {"along b": 0.49, "at 7° from the normal to the bc plane": 0.97, "at 7° from c": 2.4}, "electron_mass_within_layers_mₑ": 0.65, "electron_density_of_states_mass_mₑ": 0.92, "effective_density_of_conduction_states_at_300_K_per_cm3": 2.2e+19, "distance_to_the_next_conduction_band_of_its_spin_eV": 0.07, "hole_mass_mₑ": 1.2, "hole_masses_by_direction_mₑ": {"along b": 0.61, "normal to the bc plane": 1.1, "along c": 30}, "hole_mass_within_layers_mₑ": 0.8, "hole_density_of_states_mass_mₑ": 1.6, "effective_density_of_valence_states_at_300_K_per_cm3": 4.9e+19, "distance_to_the_next_valence_band_of_its_spin_eV": 0.04}, "ground_state": {"method": "r²SCAN+rVV10", "program": "dft", "energy_above_hull_meV_per_atom": 12, "magnetic_order": "antiferromagnetic"}, "notes_on_the_results": {"notes": ["The gap of these bands, 0.79 eV, is well under HSE06's, 1.44, but HSE06 can overstate the gaps of such compounds, so either may be the nearer.", "The magnetic cell is twice as large as the crystal's primitive cell. That folds the bands, so the next band can be the same one, brought from another wavevector."]}, "run_times": {"this_property": ["r²SCAN+rVV10 single point with band energies, 5 runs (24 atoms, 80 k-points, spin-polarised): from 31 s (bands at 32 k-points) to 3.7 min (bands at 320 k-points) on 16 vCPUs (AMD EPYC), summing to 9.8 min.", "BoltzTraP2, band interpolation and Boltzmann transport (24 atoms, 14 bands, 406 irreducible k-points): 6 s on 4 vCPUs (AMD EPYC).", "Together these used 2.6 vCPU-hours."]}}